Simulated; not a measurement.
{"formula": "La2NiGaO6", "space_group": "C2/m", "property": "band gap", "method": {"name": "HSE06, without phonons or spin–orbit coupling", "program": "dft", "known_error": "In our tests on 44 magnetic insulators of 3d metals, HSE06 missed the measured gap, mostly an edge of absorption, by 0.7 eV on average, and was usually too wide."}, "notes": ["The least direct gap is taken within one spin.", "HSE06's band edges were sought on its k-mesh, at points where the ground state's bands lie at or near their edges, and where its own levels pointed to a narrower gap. So a place that symmetry doesn't fix is usually taken from those bands, and is only rough.", "HSE06 can hold up moments and open a false gap in a compound that is really a metal, as many with one d electron or a mixed valence are.", "Coordinates of k are in the reciprocal axes of the conventional cell.", "The remaining notes are on the crystal's structure and ground state.", "r²SCAN+U can choose the wrong magnetic order, or give one to a crystal that really has none."], "structure": {"cell": {"a": 9.489, "b": 5.401, "c": 5.479, "beta": 123.76}, "sites": [["La", "4i", 0.253, 0, 0.7591], ["Ni", "2a", 0, 0, 0], ["Ga", "2d", 0, 0.5, 0.5], ["O", "4i", 0.2606, 0, 0.3297], ["O", "8j", 0.0393, 0.246, 0.796]], "relaxed_in": "r²SCAN+U (U = 2.4 eV on Ni)", "starting_structure": "a calculated one from the Alexandria database"}, "values": {"band_gap_eV": 1.55, "gap_type": "indirect", "valence_top_at": "Γ", "conduction_bottom_at": "near k = (0, 0.5, 0.5)", "least_direct_gap_eV": 2.11, "least_direct_gap_at": "near k = (0.12, 0.57, −0.39)", "sizes_of_the_largest_moments_within_atomic_spheres_μB": {"Ni": 0.93}}, "ground_state": {"method": "r²SCAN+U", "program": "dft", "energy_above_hull_meV_per_atom": 27, "band_gap_eV": 0.3, "magnetic_order": "ferromagnetic"}, "notes_on_the_results": {"notes": ["Both edges belong to the majority spin.", "The remaining notes are on the crystal's structure and ground state.", "The gap depends on the magnetic order: on the k-points of the final runs in r²SCAN+U, an order with opposed spins at +10.0 meV per Ni has a gap about 0.4 eV wider than the given order's."]}, "run_times": {"this_property": ["HSE06 single point with band energies, 4 runs (10 atoms, 4×4×4 k-mesh, spin-polarised): from 40 s (bands at 4 k-points) to 57 s (bands at 15 k-points) on 16 vCPUs (AMD EPYC), summing to 3.2 min."]}}